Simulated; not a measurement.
{"formula": "NiIn", "space_group": "P6/mmm", "property": "electric field gradients and quadrupole couplings", "method": {"name": "r²SCAN", "program": "our DFT code", "known_error": "In our tests on 74 crystals, 83 quadrupole couplings of various elements lay typically 10% from the measured ones, and within 25% four times in five, though small ones can be far off."}, "notes": ["The gradients are for atoms at rest. Vzz is the tensor's principal value of largest size. A coupling is the size of eQVzz/h, for the isotope's tabulated quadrupole moment Q (Stone, IAEA, INDC(NDS)-0833, 2021). A site's number counts its element's sites in the structure's order.", "Spin–orbit coupling is left out, which can move the gradients at and beside In. In our tests it moved some heavy elements' by next to nothing, and Bi's in Bi₂Se₃ by over half.", "The gradient at Ni is less sure than the known error says. In our repeats of gradients over 0.3 × 10²¹ V/m² that passed our other checks, our DFT code's and VASP's sizes differed by over a quarter at 17 of 48 sites of Ni and 12 of 44 of Ir, against 4% of all others."], "caution": "Some of these results are doubtful; see the notes after them.", "structure": {"cell": {"a": 5.222, "c": 4.323}, "sites": [["Ni", "3f", 0.5, 0, 0], ["In", "1a", 0, 0, 0], ["In", "2d", "1/3", "2/3", 0.5]], "relaxed_in": "r²SCAN", "starting_structure": "a calculated one from the Materials Project"}, "values": {"sites": {"Ni": {"Vzz_1e21_V_per_m2": 2.31, "asymmetry": 0.96, "isotope": "61Ni", "quadrupole_coupling_size_MHz": 9.05, "highest_NQR_line_MHz": 5.18}, "In1": {"Vzz_1e21_V_per_m2": 32.9, "asymmetry": 0.0, "Vzz_axis": "along c", "isotope": "115In", "quadrupole_coupling_size_MHz": 613, "highest_NQR_line_MHz": 102}, "In2": {"Vzz_1e21_V_per_m2": -18.5, "asymmetry": 0.0, "Vzz_axis": "along c", "isotope": "115In", "quadrupole_coupling_size_MHz": 345, "highest_NQR_line_MHz": 57.5}}}, "ground_state": {"method": "r²SCAN", "program": "our DFT code", "energy_above_hull_meV_per_atom": 0, "magnetic_order": "none"}, "notes_on_the_results": {"notes": ["By Löwdin's projections, In1's p orbital along the axis of Vzz holds 0.40 electrons, and the two across it 0.81 each on average; In2's p orbital along the axis of Vzz holds 0.93 electrons, and the two across it 0.68 each on average. These counts move charge from anions to cations, so they compare only between sites with like neighbours, and to about 0.03 electron. They can explain a change of tens of percent in a gradient, but no smaller one.", "At Ni, a coarser mesh of k-points may change the gradient by up to a quarter, or by 0.04 × 10²¹ V/m² where it is small.", "Where the asymmetry is near 1, Vzz's sign and axis say little.", "The remaining notes are on the crystal's structure and ground state.", "Learned potentials relaxed some other structures of this formula and put them higher, and DFT didn't calculate them, so one may still be lower."]}, "run_times": {"this_property": ["Our DFT code, r²SCAN single point with electric field gradients (6 atoms, 4,864 k-points): 6 s on 16 vCPUs (AMD EPYC).", "Our DFT code, r²SCAN single point with electric field gradients (6 atoms, 2,160 k-points): 31 s on 4 vCPUs (Intel Xeon).", "Our DFT code, r²SCAN single point (6 atoms, 1,200 k-points): 21 s on 4 vCPUs (Intel Xeon).", "Together these used 5.1 vCPU-minutes."]}}